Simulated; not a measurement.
{"layers_of": "P", "formula": "P", "series": "Only the coverage changes.", "face": "CoSi₂(110)", "about": "Part of a network of reactions for the thermal atomic layer deposition of CoSi2 on itself. The slab was cut from the crystal at rev-vdW-DF2's lattice (a = 5.349 Å), and is 7.6 Å thick, with its lowest 60% of atoms held and Co and Si outermost. In rev-vdW-DF2 its surface energy is 16% above that of the lowest face that was tried, (111), at chemical potentials midway between those of the film's equilibria with its two neighbouring solids. In rev-vdW-DF2's tests of this slab with Cl, CO and an adatom, a finer k-mesh than the energies' moved an energy of adsorption by up to 0.03 eV (1.8%), a wider cell (where the site was the same) by 0.02 eV (1.3%), and more held layers by 0.03 eV (1.8%), where the percentages are of those energies' mean size.", "method": "Plane-wave PAW DFT in our DFT code. rev-vdW-DF2 made the structures and vibrations, from starts that learned potentials proposed, and r²SCAN+rVV10, optB88-vdW and RPBE are single points on those structures. optB88-vdW is close kin to rev-vdW-DF2, so their agreement shows little. RPBE has no dispersion, so it binds large fragments too weakly, to the slab and to each other. A star marks what is adsorbed. Energies are electronic, with no zero-point energy unless they say so. PET-MAD ran with D3 dispersion. The slab is Co30Si60, with its lowest 54 atoms held, in a cell of 1.21 nm² by 22.5 Å, with a dipole correction. Its k-mesh is 2×2 shifted for structures and 3×3 shifted for energies, which are extrapolated from a Gaussian smearing of 0.2 eV. Each energy had a search for lower electronic states. rev-vdW-DF2's also tested for a magnet, and the other methods have spin only where it found one. Each layer is the lowest that was found with every copy whole and touching the slab, and with no atom of the slab over about 1.8 Å from its site. It has to repeat with the cell, so an order that doesn't fit is missed. Copies may not come within bonding distance, of about 1.25 single bonds, except by metal, Si or B atoms, or as bare P. Nothing here tests a layer against breaking up, or against a compound of the film.", "known_errors": ["Against 9 binding energies of H, O and small molecules on Ru, Rh and Ir, derived from measurements, the mean absolute error was 0.33 eV (29% of the mean size) in rev-vdW-DF2, 0.49 (43%) in r²SCAN+rVV10, 0.33 (29%) in optB88-vdW and 0.29 (25%) in RPBE. In rev-vdW-DF2, all of them were too strong. RPBE's error is mostly that of NH₃ and two alkanes, which it binds too weakly or not at all. In rev-vdW-DF2, 7 differences between them of over 0.2 eV (0.61 on average) were 25% off, and 100% had the right sign. So rev-vdW-DF2 missed our pass mark (0.2 eV and 25%, with differences under 50% off and 85% right in sign). Trends between faces are barely tested. No measured case had a halogen, a precursor or a large ligand, or was on Mo or a compound.", "Against the 7 densest layers seen in vacuum on Ru and Rh, the mean absolute error was 0.10 of a layer (17% of the mean size) in rev-vdW-DF2, 0.14 (23%) in r²SCAN+rVV10, 0.10 (17%) in optB88-vdW and 0.08 (14%) in RPBE. Ours end where one more molecule binds by under 30 kT, partly at assumed temperatures, and Cl's and Br's were 56% and 31% too dense in rev-vdW-DF2, though slow sticking may limit the measured ones. Against 2 measured falls of binding with coverage on Ru, the mean absolute error was 0.18 eV (41% of the mean size) in rev-vdW-DF2, 0.15 (34%) in r²SCAN+rVV10, 0.18 (40%) in optB88-vdW and 0.07 (16%) in RPBE. So rev-vdW-DF2 met our pass mark (20% in the layers, and 0.2 eV and 50% in the falls). No measured case was of a large ligand, or on Mo or a compound.", "For 42 random fragments and faces, a search twice as long from another seed differed by 0.010 eV a copy on average over 216 counts (4% of their mean change with coverage), and 0.24 at worst, where no atom of the slab had moved by over 0.8 Å. Where one had, it was 0.037 eV a copy on average over 69 counts (11% of their mean change with coverage), and 0.23 at worst.", "In 54 random cases with no spin in the narrower cells, VASP's r²SCAN+rVV10 gave the changes in a copy's mean energy with coverage within 0.011 eV of this program's on average (2.4% of their mean size), and 0.05 eV at worst."], "search": "At each count the learned potential PET-MAD began 64 to 128 relaxations, of ordered and random arrangements and of changes to the lowest. Another learned potential also ranked the lowest, with short anneals. DFT relaxed up to 4 of each count, and a lower one may exist.", "reaction": "PH3(g) → P* + 1.5 H2(g)", "how_to_read": "A further copy's energy is the mean for those added since the row before. Structures have z from the clean slab's highest atom. Only the last listed copy vibrates, with everything else still, and it needn't be a typical one.", "clean_face_in_rev-vdW-DF2": {"sides_Å": [[11.35, 0.0], [-3.78, 10.7]], "repeats_of_its_smallest_cell": 6, "work_function_eV": 5.09, "highest_atoms_Å": "Co 0.63 6.24 -1.92; Co 5.67 8.02 -1.92; Co 1.89 2.67 -1.93; Co 6.94 4.46 -1.93; Co -0.63 9.81 -1.93; Co 8.20 0.89 -1.92; Si 1.27 8.47 -1.87; Si 6.31 10.26 -1.87; Si 2.53 4.91 -1.87; Si 7.57 6.69 -1.87; Si 3.79 1.34 -1.87; Si 8.84 3.12 -1.87; Si -1.27 7.58 -1.87; Si 3.77 9.36 -1.87; Si -0.01 4.01 -1.87; Si 5.03 5.79 -1.87; Si 1.25 0.44 -1.87; Si 6.29 2.23 -1.87; Co -2.52 7.13 0.00; Co 2.52 8.92 0.00; Co -1.26 3.57 0.00; Co 3.78 5.35 0.00; Co 0.00 0.00 0.00; Co 5.04 1.78 0.00; Si -0.63 5.80 -0.04; Si 4.41 7.58 -0.04; Si 0.64 2.23 -0.03; Si 5.68 4.01 -0.04; Si -1.88 9.37 -0.03; Si 6.94 0.45 -0.04; Si 1.89 6.68 -0.04; Si 6.93 8.47 -0.04; Si 3.15 3.12 -0.03; Si 8.19 4.90 -0.03; Si 0.62 10.25 -0.03; Si 9.45 1.33 -0.04"}, "layers": [{"copies": 1, "per_nm²": 0.8, "each_further_copy_eV": {"rev-vdW-DF2": -1.08, "r²SCAN+rVV10": -1.25, "optB88-vdW": -1.03, "RPBE": -0.84, "range": "0.41 eV, 39% of their mean size (0.22 eV without RPBE)", "signs": "agree"}, "in_rev-vdW-DF2": {"copies_by_their_bonds": {"P to 2 Co and 2 Si": 1}, "bonds_to_the_slab_Å": {"P–Co": "2.39", "P–Si": "2.24"}, "mean_bader_charge_e": -0.78, "work_function_eV": 5.07, "largest_move_of_a_slab_atom_Å": 0.26, "the_last_copy's_wavenumbers_cm-1": "169 252 344", "structure_Å": "P 3.15 7.13 1.59"}}, {"copies": 3, "per_nm²": 2.5, "each_further_copy_eV": {"rev-vdW-DF2": -0.95, "r²SCAN+rVV10": -1.1, "optB88-vdW": -0.87, "RPBE": -0.7, "range": "0.40 eV, 44% of their mean size (0.23 eV without RPBE)", "signs": "agree"}, "mean_of_all_copies_eV": {"rev-vdW-DF2": -0.99, "r²SCAN+rVV10": -1.15, "optB88-vdW": -0.93, "RPBE": -0.74}, "in_rev-vdW-DF2": {"copies_by_their_bonds": {"P to 2 Co and 2 Si": 3}, "bonds_to_the_slab_Å": {"P–Co": "2.37 to 2.49", "P–Si": "2.24 to 2.25"}, "to_the_nearest_other_copy_Å": "3.95 to 5.45", "mean_bader_charge_e": -0.74, "work_function_eV": 5.05, "largest_move_of_a_slab_atom_Å": 0.25, "the_last_copy's_wavenumbers_cm-1": "163 247 347", "structure_Å": "P 1.86 10.77 1.63; P 3.23 7.07 1.64; P -1.94 5.34 1.61"}}, {"copies": 6, "per_nm²": 4.9, "each_further_copy_eV": {"rev-vdW-DF2": -0.87, "r²SCAN+rVV10": -0.78, "optB88-vdW": -0.82, "RPBE": -0.4, "range": "0.47 eV, 66% of their mean size (0.09 eV without RPBE)", "signs": "agree"}, "mean_of_all_copies_eV": {"rev-vdW-DF2": -0.93, "r²SCAN+rVV10": -0.97, "optB88-vdW": -0.87, "RPBE": -0.57}, "in_rev-vdW-DF2": {"copies_by_their_bonds": {"P to 1 Co and 2 Si": 4, "P to 1 Co and 1 Si": 2}, "bonds_to_the_slab_Å": {"P–Co": "2.25 to 2.41", "P–Si": "2.23 to 2.85"}, "to_the_nearest_other_copy_Å": "2.23 to 2.27", "contacts_of_bonding_length_between_copies": {"P–P": 3}, "mean_bader_charge_e": -0.45, "work_function_eV": 5.26, "largest_move_of_a_slab_atom_Å": 0.65, "the_last_copy_is_bonded": "P to 1 Co and 1 Si", "the_last_copy's_wavenumbers_cm-1": "186 251 307", "structure_Å": "P 3.53 9.49 1.71; P 1.68 0.28 1.62; P 7.60 6.16 1.64; P 5.39 5.69 1.66; P 1.42 8.66 1.64; P 3.39 1.70 1.60"}}, {"copies": 9, "per_nm²": 7.4, "each_further_copy_eV": {"rev-vdW-DF2": -0.66, "r²SCAN+rVV10": -0.69, "optB88-vdW": -0.59, "RPBE": -0.24, "range": "0.45 eV, 83% of their mean size (0.10 eV without RPBE)", "signs": "agree"}, "mean_of_all_copies_eV": {"rev-vdW-DF2": -0.84, "r²SCAN+rVV10": -0.87, "optB88-vdW": -0.78, "RPBE": -0.46}, "in_rev-vdW-DF2": {"copies_by_their_bonds": {"P to 1 Co and 2 Si": 4, "P to 1 Co and 1 Si": 4, "P to 2 Si": 1}, "bonds_to_the_slab_Å": {"P–Co": "2.21 to 2.45", "P–Si": "2.25 to 2.78"}, "to_the_nearest_other_copy_Å": "2.22 to 2.41", "contacts_of_bonding_length_between_copies": {"P–P": 5}, "mean_bader_charge_e": -0.45, "work_function_eV": 5.33, "largest_move_of_a_slab_atom_Å": 0.76, "the_last_copy_is_bonded": "P to 1 Co and 2 Si", "the_last_copy's_wavenumbers_cm-1": "223 239 338", "structure_Å": "P 6.07 9.84 1.71; P 3.34 1.53 1.58; P 4.07 8.72 1.74; P 12.77 0.38 1.59; P 0.82 8.59 1.70; P 4.88 6.45 1.73; P 10.43 7.22 1.60; P 7.04 4.30 1.81; P 8.87 3.00 1.81"}}, {"copies": 12, "per_nm²": 9.9, "each_further_copy_eV": {"rev-vdW-DF2": -0.92, "r²SCAN+rVV10": -0.92, "optB88-vdW": -0.81, "RPBE": -0.43, "range": "0.49 eV, 64% of their mean size (0.11 eV without RPBE)", "signs": "agree"}, "mean_of_all_copies_eV": {"rev-vdW-DF2": -0.86, "r²SCAN+rVV10": -0.88, "optB88-vdW": -0.79, "RPBE": -0.45}, "in_rev-vdW-DF2": {"copies_by_their_bonds": {"P to 1 Co and 2 Si": 9, "P to 1 Co and 1 Si": 2, "P to 2 Si": 1}, "bonds_to_the_slab_Å": {"P–Co": "2.24 to 2.40", "P–Si": "2.24 to 2.86"}, "to_the_nearest_other_copy_Å": "2.21 to 2.25", "contacts_of_bonding_length_between_copies": {"P–P": 7}, "mean_bader_charge_e": -0.41, "work_function_eV": 5.5, "largest_move_of_a_slab_atom_Å": 0.22, "the_last_copy_is_bonded": "P to 1 Co and 1 Si", "the_last_copy's_wavenumbers_cm-1": "204 246 299", "structure_Å": "P 5.37 5.45 1.74; P -2.34 11.53 1.68; P 0.11 4.33 1.61; P 5.33 8.44 1.85; P 6.62 1.98 1.61; P -1.11 7.99 1.72; P 2.31 4.66 1.64; P 6.23 10.50 1.78; P 8.48 3.22 1.62; P 1.09 8.14 1.59; P 3.67 1.08 1.63; P 7.09 6.89 1.79"}}, {"copies": 15, "per_nm²": 12.4, "each_further_copy_eV": {"rev-vdW-DF2": -0.29, "r²SCAN+rVV10": -0.25, "optB88-vdW": -0.2, "RPBE": 0.18, "range": "0.47 eV, 204% of their mean size (0.09 eV without RPBE)", "signs": "differ, but only by RPBE's"}, "mean_of_all_copies_eV": {"rev-vdW-DF2": -0.75, "r²SCAN+rVV10": -0.76, "optB88-vdW": -0.67, "RPBE": -0.33}, "in_rev-vdW-DF2": {"copies_by_their_bonds": {"P to 1 Co and 1 Si": 8, "P to 1 Co and 2 Si": 4, "P to 1 Co": 3}, "bonds_to_the_slab_Å": {"P–Co": "2.21 to 2.58", "P–Si": "2.26 to 2.86"}, "to_the_nearest_other_copy_Å": "2.26 to 2.30", "contacts_of_bonding_length_between_copies": {"P–P": 12}, "mean_bader_charge_e": -0.33, "work_function_eV": 4.98, "largest_move_of_a_slab_atom_Å": 0.29, "the_last_copy_is_bonded": "P to 1 Co and 2 Si", "the_last_copy's_wavenumbers_cm-1": "187 254 311", "structure_Å": "P 7.84 9.92 2.30; P 4.75 2.56 2.34; P 6.86 1.76 1.91; P 4.12 9.08 1.76; P 11.50 4.71 1.79; P 12.73 1.18 1.87; P 1.11 8.10 1.67; P 2.44 4.52 1.72; P 5.76 10.66 1.75; P 3.63 0.60 1.93; P 7.25 6.90 1.63; P 10.20 7.97 1.62; P 8.20 3.63 1.89; P 10.30 2.88 2.37; P 5.37 5.63 1.63"}}, {"copies": 18, "per_nm²": 14.8, "each_further_copy_eV": {"rev-vdW-DF2": 0.19, "r²SCAN+rVV10": 0.31, "optB88-vdW": 0.27, "RPBE": 0.64, "range": "0.45 eV, 128% of their mean size (0.12 eV without RPBE)", "signs": "agree"}, "mean_of_all_copies_eV": {"rev-vdW-DF2": -0.59, "r²SCAN+rVV10": -0.58, "optB88-vdW": -0.51, "RPBE": -0.17}, "in_rev-vdW-DF2": {"copies_by_their_bonds": {"P to 1 Co and 1 Si": 10, "P to 1 Co": 6, "P to 1 Si": 2}, "bonds_to_the_slab_Å": {"P–Co": "2.24 to 2.59", "P–Si": "2.24 to 2.34"}, "to_the_nearest_other_copy_Å": "2.21 to 2.29", "contacts_of_bonding_length_between_copies": {"P–P": 19}, "mean_bader_charge_e": -0.25, "work_function_eV": 4.67, "largest_move_of_a_slab_atom_Å": 0.34, "the_last_copy_is_bonded": "P to 1 Co", "the_last_copy's_wavenumbers_cm-1": "193 240 322", "structure_Å": "P 8.74 2.43 1.85; P -0.70 7.07 1.78; P 7.36 5.90 1.92; P 1.91 5.41 1.93; P 6.51 3.02 1.92; P -0.30 0.45 2.28; P 8.25 7.87 2.48; P 0.73 8.85 1.68; P 5.13 6.49 1.85; P 3.22 1.85 1.78; P 3.74 10.52 2.18; P -1.99 10.76 1.68; P 3.99 4.63 2.40; P 5.62 1.04 2.48; P 2.82 8.46 2.28; P 6.34 9.10 2.18; P 0.61 3.51 1.93; P -1.47 4.29 2.40"}}, {"copies": 19, "per_nm²": 15.7, "each_further_copy_eV": {"rev-vdW-DF2": 1.36, "r²SCAN+rVV10": 1.28, "optB88-vdW": 1.64, "RPBE": 1.68, "range": "0.40 eV, 27% of their mean size (0.36 eV without RPBE)", "signs": "agree"}, "mean_of_all_copies_eV": {"rev-vdW-DF2": -0.49, "r²SCAN+rVV10": -0.48, "optB88-vdW": -0.4, "RPBE": -0.07}, "in_rev-vdW-DF2": {"copies_by_their_bonds": {"P to 1 Co and 1 Si": 10, "P to 1 Co": 4, "P to 1 Si": 3, "P to 1 Co and 2 Si": 1, "P to 2 Si": 1}, "bonds_to_the_slab_Å": {"P–Co": "2.27 to 2.59", "P–Si": "2.19 to 2.85"}, "to_the_nearest_other_copy_Å": "2.18 to 2.28", "contacts_of_bonding_length_between_copies": {"P–P": 24}, "mean_bader_charge_e": -0.23, "work_function_eV": 4.68, "largest_move_of_a_slab_atom_Å": 0.37, "the_last_copy_is_bonded": "P to 1 Co and 1 Si", "the_last_copy's_wavenumbers_cm-1": "206 278 323", "structure_Å": "P 2.99 8.27 2.50; P -0.68 4.53 2.11; P 5.06 7.40 2.23; P 6.80 2.79 1.66; P -0.69 7.65 1.58; P 0.68 9.40 1.82; P -0.34 0.54 2.46; P 5.50 1.30 2.61; P 3.93 10.21 1.86; P 8.64 7.88 2.38; P -2.21 10.14 2.08; P 7.14 4.91 2.18; P 6.09 9.55 1.63; P 8.96 2.37 1.76; P 4.93 5.24 2.10; P 0.86 2.93 2.11; P 0.87 6.17 2.10; P 2.83 4.07 2.06; P 3.48 1.88 1.89"}}, {"copies": 20, "per_nm²": 16.5, "mean_of_all_copies_eV": {"rev-vdW-DF2": -0.45, "r²SCAN+rVV10": -0.42, "optB88-vdW": -0.37, "RPBE": -0.04}, "in_rev-vdW-DF2": {"copies_by_their_bonds": {"P to 1 Co and 1 Si": 10, "P to 1 Si": 4, "P to 1 Co": 4, "P to 2 Si": 2}, "bonds_to_the_slab_Å": {"P–Co": "2.22 to 2.43", "P–Si": "2.27 to 2.68"}, "to_the_nearest_other_copy_Å": "2.17 to 2.29", "contacts_of_bonding_length_between_copies": {"P–P": 30}, "mean_bader_charge_e": -0.2, "work_function_eV": 4.82, "largest_move_of_a_slab_atom_Å": 1.43, "the_last_copy_is_bonded": "P to 1 Co", "the_last_copy's_wavenumbers_cm-1": "173 277 317", "structure_Å": "P 6.60 9.03 2.70; P 8.05 4.54 2.42; P -1.57 8.02 1.86; P 5.93 3.94 2.30; P 4.10 8.78 1.77; P -0.48 6.16 2.42; P 9.13 2.67 1.86; P -0.49 9.97 1.74; P 10.26 1.23 3.22; P 2.78 4.22 1.78; P 0.96 1.67 2.70; P 5.66 1.73 2.21; P 1.64 6.76 2.29; P 0.56 3.68 1.71; P 8.06 0.73 1.73; P 3.47 1.92 1.77; P 1.90 8.97 2.21; P 7.01 7.02 1.71; P 4.79 6.47 1.78; P -2.69 9.47 3.22"}}], "denser_layers": "With 21 copies DFT's relaxations left no such layer: a copy rose out of contact with the slab (3 starts). So the last row is where the search ended, and a real layer may saturate before or after it.", "unevenness": "In rev-vdW-DF2 these counts lie above patches of a thinner and a denser layer: 9 (0.40 eV a cell), 19 (0.58 eV a cell). Either the copies gather into islands, or the denser layer rebuilds the face, or the cell or the search missed a lower arrangement.", "lower_structures": ["In rev-vdW-DF2, with 19 in the cell, a start in which a copy rose out of contact with the slab ended 0.78 eV a cell lower, so that layer is at best metastable."], "whether_the_methods_agree_on_further_copies": {"margin_eV": 0.05, "on_each_member's_sign": {"agree": 7, "disagree": 1}, "on_each_pair's_order": {"agree": 25, "disagree": 0, "too_close_to_tell": 3}}, "doubts": ["Some of these results are doubtful; see the notes after them."], "notes_on_the_results": {"doubts": ["With 20 in the cell, atoms of the slab move by up to 1.4 Å, which the listed structures don't show. So those energies include a lifting of atoms or a rebuilding of the face, which wasn't searched for itself. They can lie several eV a cell above the lowest, so no further copy's energy is listed between such a row and the next."]}, "run_times": ["a search for a fragment's layers with the learned potential PET-MAD (114 atoms): 4,969 s on 16 vCPUs (AMD EPYC).", "anneals by molecular dynamics, and relaxations with a learned potential, and not DFT, 10 runs (91 to 111 atoms): 89 to 167 s each on one shared H100.", "relaxations with a learned potential, and not DFT, 10 runs (91 to 111 atoms): 1 to 4 s each on one shared H100.", "rev-vdW-DF2 relaxation of a slab in our DFT code, 39 runs (90 to 111 atoms): 25 to 885 s each on 16 vCPUs (AMD EPYC, Intel Xeon).", "rev-vdW-DF2 single point on a slab in our DFT code, with a search for lower electronic states, 11 runs (90 to 110 atoms): 28 to 826 s each on 16 vCPUs (AMD EPYC, Intel Xeon).", "r²SCAN+rVV10 single point on a slab in our DFT code, with a search for lower electronic states, 10 runs (90 to 110 atoms): 122 to 254 s each on 16 vCPUs (AMD EPYC, Intel Xeon).", "optB88-vdW single point on a slab in our DFT code, with a search for lower electronic states, 10 runs (90 to 110 atoms): 31 to 97 s each on 16 vCPUs (AMD EPYC, Intel Xeon).", "RPBE single point on a slab in our DFT code, with a search for lower electronic states, 10 runs (90 to 110 atoms): 36 to 113 s each on 16 vCPUs (AMD EPYC, Intel Xeon).", "rev-vdW-DF2 force constants of an adsorbate by finite differences in our DFT code, 9 runs (91 to 110 atoms): 67 to 290 s each on 16 vCPUs (AMD EPYC, Intel Xeon)."]}